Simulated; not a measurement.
{"formula": "Cd(CH4N2S)2(SCN)2·2H2O", "space_group": "P-1", "property": "point defect", "of": {"defect": "O on S's site", "site": ["S", "2i", 0.2591, 0.1133, 0.6981]}, "method": {"name": "r²SCAN+rVV10 supercell at one k-point, searched from several starting structures in PBEsol, corrected for its size, and set against HSE06's band edges", "program": "VASP 6.6.1, with our DFT code for the band edges and the permittivity, and pydefect 0.10.1 for the correction"}, "notes": ["Charges from +2 to −2 were calculated, in a supercell of 116 atoms whose images lie 10.3 Å apart. There, at one mean-value k-point, away from Γ, VASP relaxed 16 defect structures with PBEsol, and then, with r²SCAN+rVV10, the best at each charge that the defect held. A relaxation stops, often at its first step in the second functional, once it is predicted to gain under 4 meV more in the first or 8 meV in the second, and that gain is counted. One that runs out of steps may have up to 50 meV left. The size correction (after Kumagai and Oba) uses a static permittivity of 4.7 to 6.5 by axis. Of two sites it is on the one that is lowest at a charge of 0, by 0.04 eV in PBEsol. Its other charges were started only there, and on another site its levels may differ.", "An electron that might trap itself beside it wasn't sought. Only the nearest neighbours are listed, so longer bonds may be left out.", "The remaining notes are on the crystal's structure and ground state.", "The gap in r²SCAN+rVV10 is typically 20 to 30% too narrow, by our tests."], "caution": "Some of these results are doubtful; see the notes after them.", "structure": {"cell": {"a": 5.76, "b": 7.15, "c": 8.66, "alpha": 75.14, "beta": 77.95, "gamma": 89.74}, "sites": [["Cd", "1a", 0, 0, 0], ["C", "2i", 0.0767, 0.2039, 0.5646], ["C", "2i", 0.4949, 0.2272, 0.0258], ["O", "2i", 0.3088, 0.5721, 0.6831], ["N", "2i", 0.1527, 0.8458, 0.4002], ["N", "2i", 0.1701, 0.3281, 0.4224], ["N", "2i", 0.3062, 0.1471, 0.0765], ["H", "2i", 0.0651, 0.3797, 0.3423], ["H", "2i", 0.2255, 0.9452, 0.2947], ["H", "2i", 0.2567, 0.7861, 0.4793], ["H", "2i", 0.2858, 0.593, 0.7922], ["H", "2i", 0.3061, 0.4312, 0.6999], ["H", "2i", 0.3475, 0.3639, 0.39], ["S", "2i", 0.2424, 0.6621, 0.0414], ["S", "2i", 0.2591, 0.1133, 0.6981]], "relaxed_in": "r²SCAN+rVV10", "starting_structure": "a measured one from the Crystallography Open Database"}, "values": {"stable_charges": null, "transition_levels": null, "formation_energy_with_fermi_level_at_valence_band_top_eV": null, "formation_energy_with_fermi_level_in_mid_gap_eV": null}, "ground_state": {"method": "r²SCAN+rVV10", "program": "our DFT code", "energy_above_hull_meV_per_atom": 88, "magnetic_order": "none"}, "notes_on_the_results": {"notes": ["The band edges are HSE06's, by our DFT code, 4.7 eV apart. Aligned by the mean electrostatic potential, HSE06's valence-band top lies 0.42 eV below r²SCAN+rVV10's, and its conduction-band bottom 0.37 eV above r²SCAN+rVV10's, whose gap is 3.94 eV with the supercell's settings. Unless it is said below, a deep level stays put while those edges move, so its depth changes by that edge's shift.", "The defect's levels aren't settled, since at a charge of +1 and −1 a run didn't finish or didn't settle, and at a charge of +2 the whole cell rearranged. Started from the same rearrangement, the perfect supercell gains nothing that matters in PBEsol, so the rearrangement is the defect's own, and reaches too far for this cell.", "The study goes on without counting those runs of the defect, so none of the numbers below is settled. That leaves no calculated state at a charge of +2, though one there may be stable. It may lie far lower, so any formation energy below may be far too high, and any charge beyond those that were calculated is a guess. As the Fermi level rises through the gap, the defect's charge goes from +1 to 0, then −2. (+1/0) lies 0.15 eV above the valence-band top and 4.58 eV below the conduction-band bottom: its hole traps itself on and around one N (one with 1 C and 2 H neighbours). That comes from the closed shell's own orbital, counted from the band edge, which avoids the self-interaction that spreads such a carrier. This level moves with that edge, so HSE06's shift is no part of its depth. This study doesn't try the perfect crystal, which may trap a hole as deeply by itself. (0/−2) lies 4.37 eV above the valence-band top and 0.36 eV below the conduction-band bottom. It takes more than one electron at once, but there the charge −1 lies 0.08 eV higher, so near that a negative U isn't shown.", "At a charge of 0, it has 1 C at 1.28 Å, where S had 1 C at 1.73 Å, and lies 0.6 Å off the site. At a charge of −2, it has 1 C at 1.26 Å, where S had 1 C at 1.73 Å, and lies 1.0 Å off the site, and one N atom has moved 1.0 Å away from the defect's site. At a charge of +1 the defect has the trapped hole. 58% of its orbital is on one N, with 32% on another N nearby. The first N's 2 bonds to H, of 1.01 Å, lengthen by 0.03 Å, and its bond to C, of 1.34 Å, lengthens by 0.04 Å.", "Formation energy, not settled: 0.15 eV with the Fermi level in mid-gap (0.00 eV at the valence-band top and −0.57 eV at the conduction-band bottom), with chemical potentials, counted from the elements at 0 K, of −2.33 eV for O and 0.00 eV for S, in equilibrium with elemental C, elemental S, solid C₃H₆N₆, solid (NH₄)₂S₅ from the Materials Project and solid NH₄CH₂O₂N from the Materials Project. By these energies the crystal can't form from H₂, N₂ and O₂ at 1000 K and 1 bar (−0.71 eV for H, −1.03 eV for N and −1.10 eV for O), so, of the growths that its competing phases allow, the one that needs the least of those gases is taken, whether or not it is the best. Where the energy is below zero, the defect would form until it had moved the Fermi level. These energies put the crystal 86 meV per atom above its competing phases of other formulas, so it is taken as level with them, which narrows the chemical potentials' range or fixes them.", "At a charge of −2 the defect can capture a hole from the valence-band top, which frees 4.30 eV. Its luminescence isn't settled, since its levels aren't, so these numbers are only for information. The atoms then move, by 9.2 amu^½ Å in mass-weighted distance, and give 1.16 eV to phonons, so the emission peaks at 3.13 eV. Of that relaxation, 0.20 eV is the correction for the cell's size, mostly for the ions' polarisation beyond it. The motion and its forces are only those within the cell. By the forces that set off that motion, the phonons' mean energy is 51 meV, and so the Huang–Rhys factor is 23. That makes the band 0.58 eV wide at half its height in the cold, and 0.66 eV at 300 K. The two states' parabolas cross 2.1 eV up, which is the classical barrier to capture without light. Any error in HSE06's gap passes into these energies. This capture is at the level (−1/−2), 4.30 eV above the valence-band top and 0.44 eV below the conduction-band bottom. That isn't among the levels above, since the state at a charge of −1 misses being stable by 0.08 eV where it comes nearest. In that state, with one unpaired electron and 53% of the atoms' spin on one Cd, it has 1 C at 1.27 Å, where S had 1 C at 1.73 Å, and lies 0.5 Å off the site.", "At a charge of +2, +1 and −1 at least one starting structure didn't settle, or rearranged the whole cell, and is left out.", "These further numbers aren't settled. A state at a charge of +2 isn't counted, since the whole cell rearranged. If it is counted, then by r²SCAN+rVV10's own states, at +2, 0, −1 and −2, without the trapped one, the uncounted state at a charge of +2 misses being stable by 2.61 eV.", "The remaining notes are on the crystal's structure and ground state.", "Its volume ends 5% smaller than in the measured structure from which it began. The calculation leaves out thermal and zero-point expansion."], "on_the_method": {"known_error": "This sort of defect wasn't checked systematically, but donors' levels deeper than 0.1 eV were 0.4 eV from measured ones on average, and anion vacancies' 0.6 eV; formation energies were 0.5 eV off for Schottky and Frenkel pairs, nearly all in halides, and a like calculation of neutral oxygen vacancies was 0.8 eV off."}}, "run_times": {"this_property": ["Our DFT code, r²SCAN single point, 2 runs (29 atoms): 7 s (36 k-points) and 13 s (128 k-points) on 16 vCPUs (AMD EPYC).", "Our DFT code, r²SCAN single point with band energies, 4 runs (29 atoms, 36 k-points): from 8 s (bands at 45 k-points) to 11 s (bands at 71 k-points) on 16 vCPUs (AMD EPYC), summing to 38 s.", "Our DFT code, HSE06 single point with band energies (29 atoms, 18 k-points, bands at 5 k-points): 1.9 min on 16 vCPUs (AMD EPYC).", "Our DFT code, r²SCAN single point with band energies (29 atoms, 60 k-points, bands at 4 k-points): 8 s on 16 vCPUs (AMD EPYC).", "Our DFT code, r²SCAN DFPT Γ-point phonons, permittivity and Born charges with their ground state (29 atoms, 36 k-points, further k-points of its own for the field's response): 68 s on 16 vCPUs (AMD EPYC).", "pydefect, finite-size charge corrections, 25 runs: 1 to 6 s each on 4 vCPUs, summing to 70 s.", "Its runs, timed or not, include those on the perfect crystal, and any on an element, but not those behind its hull of competing phases."]}}